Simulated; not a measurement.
{"formula": "Ag6TcF12", "space_group": "R-3", "property": "band gap", "method": {"name": "HSE06, without phonons or spin–orbit coupling", "program": "dft", "known_error": "In our tests HSE06 and r²SCAN disagreed on which magnets are half-metals, as on Co₂MnSi and Co₂FeSi, and we have no test of one spin's gap against measurement."}, "notes": ["HSE06 exaggerates a metal's splitting of the spins, and can make a half-metal of one that really has no such gap, or no moments.", "The calculation keeps the crystal's symmetry, so it could miss a gap that needs orbitals or charges to order, or atoms to pair.", "Spin–orbit coupling, which is left out, can open a gap in a partly filled 4d or 5d shell.", "The remaining notes are on the crystal's structure and ground state.", "Without a U, r²SCAN can turn an insulating oxide or halide with moments into a metal.", "r²SCAN can give a metal moments that are too large, or that the real one lacks, and can choose the wrong order."], "structure": {"cell": {"a": 10.083, "c": 9.726}, "sites": [["Ag", "18f", 0.0378, 0.248, 0.6474], ["Tc", "3a", 0, 0, 0], ["F", "18f", 0.0184, 0.2289, 0.396], ["F", "18f", 0.0575, 0.181, 0.8901]], "relaxed_in": "r²SCAN", "starting_structure": "a calculated one from the Alexandria database"}, "values": {"band_gap_eV": 0.0, "gap_of_one_spin_eV": 3.83}, "ground_state": {"method": "r²SCAN", "program": "dft", "energy_above_hull_meV_per_atom": 0, "band_gap_eV": 0.0, "magnetic_order": "ferromagnetic"}, "notes_on_the_results": {"notes": ["It is a half-metal in HSE06: the minority spin has a gap of 3.83 eV, with the Fermi level about 0.9 eV above the gap's lower edge.", "In r²SCAN it is a half-metal too.", "The remaining notes are on the crystal's structure and ground state.", "The ground state's Fermi level lies about 0.3 eV below a gap of about 1.7 eV, with 2 holes between them for every 19 atoms."]}, "run_times": {"this_property": ["HSE06 single point with band energies, 2 runs (19 atoms, 54 k-points, bands at 6 k-points, spin-polarised): 5.8 to 6.8 min each on 16 vCPUs (AMD EPYC).", "PBEsol+U single point, 6 runs (19 atoms, 3×3×3 k-mesh, spin-polarised): 6 to 13 s each on 4 vCPUs, summing to 64 s.", "PBEsol+U search for the lowest filling of the orbitals (19 atoms, 3×3×3 k-mesh, spin-polarised, light settings): 7 s on 4 vCPUs (AMD EPYC).", "Together these used 3.4 vCPU-hours."]}}